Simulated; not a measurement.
{"formula": "CaMn(CO3)2", "space_group": "R-3", "property": "vacancy", "of": {"defect": "O vacancy", "charge": 0}, "method": {"name": "r²SCAN+U (U = 1.7 eV on Mn) supercell, relaxed in a fixed cell", "program": "dft", "known_error": ""}, "notes": ["It is in an antiferromagnetic supercell of 120 atoms that repeats every 11.5 Å.", "With a U, the energy of elemental O has a shift that is fitted to measured formation enthalpies.", "In the compound the chemical potential of O is at most its element's, and wherever it is lower, the vacancy costs less by as much.", "Only the neutral defect was calculated, though in a crystal with a gap a charged one may cost less.", "The remaining notes are on the crystal's structure and ground state.", "In our tests on oxides of divalent Mn or Ni, the gap in r²SCAN with a U was mostly too narrow, by up to 1.8 eV.", "r²SCAN+U can choose the wrong magnetic order, or give one to a crystal that really has none."], "caution": "Some of these results are doubtful; see the notes after them.", "values": {"formation_energy_with_its_atom_put_in_its_element_eV": 4.99, "element_as": "O₂'s fitted energy", "change_of_net_moment_muB": 0.0}, "structure": {"cell": {"a": 4.891, "c": 16.289}, "sites": [["Ca", "3a", 0, 0, 0], ["Mn", "3b", 0, 0, 0.5], ["C", "6c", 0, 0, 0.2454], ["O", "18f", 0.0195, 0.2722, 0.2462]], "relaxed_in": "r²SCAN+U (U = 1.7 eV on Mn)", "starting_structure": "a calculated one from the Open Quantum Materials Database"}, "ground_state": {"method": "r²SCAN+U", "program": "dft", "energy_above_hull_meV_per_atom": 0, "magnetic_order": "antiferromagnetic"}, "notes_on_the_results": {"notes": ["A magnetic order or a slight distortion makes its O atoms unlike, and this is the cheapest that was calculated.", "Relaxing moves the nearest atom, C, by 0.33 Å inwards. The distances that shorten by 0.4 Å or more, to under 3.6 Å, are 1 Ca–O from 3.34 to 2.71 Å, 1 C–Mn from 3.10 to 2.47 Å and 1 Mn–O from 4.17 to 3.54 Å.", "The crystal's gap in r²SCAN+U is 4.46 eV, and the vacancy leaves 1.0 electrons in it, about 0.6 eV above the valence band, and 2.0 empty states in it, about 4.0 eV above the valence band. Further filled levels lie up to about 0.2 eV above the valence band.", "Taken as a simple anion's, the vacancy frees two electrons. A U can hold them on single atoms, so relaxations were started with them on chosen atoms, and with none chosen. In the lowest, no single atom with a U takes up much of them. Every start ended in that state. Other placements may be lower.", "A learned potential (PET-OMat) gave DFT its first guesses, and found no other low minimum by pushing the atoms around this vacancy. Also relaxed: another O, at the same energy (its largest move is O's 0.52 Å, its shortest new contact is C–Mn at 2.46 Å and its highest filled level lies about 0.6 eV above the valence band); a third O, 0.01 eV higher (its largest move is O's 0.52 Å, its shortest new contact is C–Mn at 2.48 Å and its highest filled level lies about 0.7 eV above the valence band)."]}, "run_times": {"this_property": ["The learned potential PET-OMat, relaxations of a supercell with a vacancy (119 atoms, 3 defect positions): 4.2 min on 16 vCPUs (AMD EPYC).", "r²SCAN+U relaxation in a fixed cell, 10 runs (8 k-points, spin-polarised): from 1.9 min (120 atoms, 6 steps) to 3.3 min (119 atoms, 8 steps) on 16 vCPUs (AMD EPYC), summing to 27 min.", "r²SCAN+U single point, 5 runs (spin-polarised): from 7 s (20 atoms, 48 k-points) to 2.5 min (119 atoms, 18 k-points) on 16 vCPUs (AMD EPYC), summing to 7.5 min.", "Together these used 10 vCPU-hours.", "Its runs, timed or not, include those on the perfect crystal, but not any shared ones behind its element's energy."]}}